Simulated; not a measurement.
{"formula": "CaLa2YRu", "space_group": "P4/mmm", "property": "Bader charges", "method": {"name": "r²SCAN, with Bader's analysis of the density", "program": "our DFT code", "known_error": "In our tests on over 100 crystals, our DFT code's and VASP's mean charges of an element differed by 0.01 e in the median, and by about 0.3 e at most, in perchlorates, where our DFT code's match a calculation with all the electrons."}, "notes": ["A Bader charge is not an oxidation state: in a salt it's usually smaller, and in an alloy it also counts how the atoms share the space.", "Our own script averages the atoms' charges, and gives any maximum of the density on a bond between two like atoms of a non-metal or metalloid to those atoms.", "Electrons between the atoms, as in an electride, count as an atom's unless the density has a maximum there."], "values": {"mean_charges_e": {"Ca": 0.88, "La": 0.64, "Y": 0.44, "Ru": -2.44}, "mean_basin_volumes_Å3": {"Ca": 24.9, "La": 35.3, "Y": 37.5, "Ru": 39.0}, "electrons_outside_the_atoms_per_formula_unit": 0.16}, "structure": {"cell": {"a": 5.579, "c": 5.608}, "sites": [["Ca", "1a", 0, 0, 0], ["La", "2e", 0, 0.5, 0.5], ["Y", "1c", 0.5, 0.5, 0], ["Ru", "1d", 0.5, 0.5, 0.5]], "relaxed_in": "r²SCAN", "starting_structure": "a calculated one from the Alexandria database"}, "ground_state": {"method": "r²SCAN", "program": "our DFT code", "energy_above_hull_meV_per_atom": 62, "magnetic_order": "none"}, "notes_on_the_results": {"notes": ["The density has maxima away from the nuclei, whose 0.16 electrons per formula unit belong to no atom."]}, "run_times": {"this_property": ["Our DFT code, r²SCAN single point with Bader charges (5 atoms, 490 k-points): 21 s on 4 vCPUs (AMD EPYC)."]}}